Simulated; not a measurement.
{"formula": "LiAcAgGe2", "space_group": "I-4m2", "property": "plasma frequency and Fermi velocity", "method": {"name": "r²SCAN", "program": "The DFT code and BoltzTraP2 26.3.1", "known_error": "In our tests on 28 metals, its plasma frequencies missed the measured ones by 13% in the median and were mostly too high, most of all in the magnets Fe and FeSn, at 1.7 and 2.6 times the measured."}, "notes": ["BoltzTraP2 interpolated the bands from 180 irreducible k-points. The sums over the Fermi surface are at 300 K, without spin–orbit coupling. The plasma frequency is Drude's, unscreened. All electrons are taken to have one mean free path λ, which isn't calculated. Correlations that make electrons heavier are left out."], "values": {"plasma_frequency_eV": 4.0, "rms_fermi_velocity_1e5_m_per_s": 7.02, "resistivity_times_mean_free_path_1e-16_ohm_m2": 22.5, "lowest_plasma_frequency_eV": 3.76, "highest_plasma_frequency_eV": 4.12, "resistivity_times_mean_free_path_along_best_axis_1e-16_ohm_m2": 21.4, "resistivity_times_mean_free_path_along_worst_axis_1e-16_ohm_m2": 23.1}, "structure": {"cell": {"a": 4.428, "c": 11.019}, "sites": [["Li", "2a", 0, 0, 0], ["Ac", "2c", 0, 0.5, 0.25], ["Ag", "2b", 0, 0, 0.5], ["Ge", "4f", 0, 0.5, 0.6361]], "relaxed_in": "r²SCAN", "starting_structure": "a calculated one from the Alexandria database"}, "ground_state": {"method": "r²SCAN", "program": "dft", "energy_above_hull_meV_per_atom": 0, "magnetic_order": "none"}, "notes_on_the_results": {"notes": ["The plasma frequency is 4.12 eV in the ab plane and 3.76 along c, with a root mean square of 4.00. On their own k-mesh, these sums have 0.27 states per eV and atom at the Fermi level.", "The resistivity times λ is 23.1 × 10⁻¹⁶ Ω m² in the ab plane and 21.4 along c, with a harmonic mean of 22.5."]}, "run_times": {"this_property": ["r²SCAN single point with band energies, 3 runs (5 atoms, 400 k-points): from 26 s (bands at 89 k-points) to 65 s (bands at 320 k-points) on 4 vCPUs (Intel Xeon), summing to 2.1 min.", "BoltzTraP2, band interpolation and Boltzmann transport, 2 runs (5 atoms, 3 bands): 8 s (89 irreducible k-points) and 8 s (180 irreducible k-points) on 4 vCPUs (Intel Xeon).", "Together these used 9.6 vCPU-minutes."]}}